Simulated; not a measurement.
{"formula": "Ag5MgS4", "space_group": "Immm", "property": "orbital make-up of the electronic states", "method": {"name": "r²SCAN, with Löwdin's projections of the states", "program": "our DFT code", "known_error": "In our tests on 61 crystals, our DFT code and VASP agreed within 0.05 eV on a centre and 1 point on a share nine times in ten, but another choice of orbitals often changes a share by 10 to 60% of itself, and typically moves a centre by 0.1 eV, or by 0.3 for an early metal's d and 0.7 for a metal's p."}, "notes": ["Our DFT code projects the states on free atoms' orbitals, made orthogonal by Löwdin's method, and our own script averages over energy, so counts and shares are approximate.", "A shell's centre is the mean energy of the middle 80% of its filled states, over all its element's atoms, and its marks are the means around their 10% and 90% points. Its count includes its share of the bonds, so a formally empty shell has one too.", "Energies are from the Fermi level, and states are counted down to −12 eV, or −17 for S 3p. A shell may have gaps between its marks, so its centre is a mean and needn't be a level. Weight in a distant band can pull a mark far out, and the centre too.", "Densities of states are of both spins, and are converged to about 5%, except beside narrow peaks and in dips. Those at the Fermi level are averaged over about 0.1 eV, so beside a steep edge they take in its tail.", "The rest of the states lies in shells that aren't named, such as most elements' outer s, or in no orbital, as between the atoms. Most metals' empty p shells aren't projected on, so their neighbours' counts and shares take in part of that weight."], "structure": {"cell": {"a": 3.823, "b": 7.132, "c": 14.185}, "sites": [["Ag", "2a", 0, 0, 0], ["Ag", "8l", 0, 0.2938, 0.3266], ["Mg", "2d", 0.5, 0, 0.5], ["S", "4h", 0, 0.2431, 0.5], ["S", "4j", 0.5, 0, 0.3134]], "relaxed_in": "r²SCAN", "starting_structure": "a calculated one from the Alexandria database"}, "values": {"filled_shells": {"Ag 4d": {"electrons_per_atom": 9.8, "centre_eV": -3.89, "lower_mark_eV": -5.2, "upper_mark_eV": -2.3}, "S 3p": {"electrons_per_atom": 5.0, "centre_eV": -3.1, "lower_mark_eV": -5.6, "upper_mark_eV": -0.6}}, "states_at_the_fermi_level_per_eV_per_atom": 0.38, "mean_states_per_eV_per_atom_in_ranges_from_the_fermi_level": {"−1.5 to 0 eV": 0.53, "−0.3 to 0 eV": 0.41, "0 to 0.3 eV": 0.27, "0 to 1.5 eV": 0.07}, "shares_at_the_fermi_level_percent": {"S 3p": 69, "Ag 4d": 26, "the rest": 5}, "states_at_the_fermi_level_per_eV_per_atom_of_its_element": {"Ag 4d": 0.19, "S 3p": 0.66}}, "ground_state": {"method": "r²SCAN", "program": "our DFT code", "energy_above_hull_meV_per_atom": 78, "magnetic_order": "none"}, "notes_on_the_results": {"notes": ["Within 1.5 eV of the Fermi level the density of states, per eV and atom and averaged over about 0.1 eV, is highest (0.68) at −0.90 eV. Unaveraged, it is under 0.002, as in a gap or a very light band, from about +0.78 to +1.13 eV."]}, "run_times": {"this_property": ["Our DFT code, r²SCAN single point with density of states (10 atoms, 10×10×10 k-mesh, 18×18×18 k-mesh for the density of states): 43 s on 16 vCPUs (AMD EPYC)."]}}